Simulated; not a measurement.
{"material": "amorphous SiO₂/largely crystalline HfO₂ with an oxide layer of 50% Al and 50% Sc", "family": "dipole layers between amorphous silica and largely crystalline hafnia", "design": {"dopant": "Sc", "codopant": "Al", "share": 50}, "added_cations_1e14_per_cm2": {"Al": 3.63, "Sc": 3.63}, "method": "Learned potentials made this structure. NEP89 quenched the two films, and PET-MAD relaxed them, and then, with every mass set to 25 u, melted the middle of the stack at 5000 K, held it at 3200 K for 4.5 ps, cooled it to 1400 K in 9 ps and then to 100 K, and relaxed it. r²SCAN at 500 eV (PAW, Γ point, dipole correction) then relaxed it for up to 12 steps, towards 0.12 eV/Å. Atoms tagged 0 stayed where the potentials put them, and those tagged 2 moved as one body. The undoped stacks' and crystalline oxides' values were calculated beforehand in the DFT code, with the same PAW files. A threshold shift is the vacuum step of a blank, which is the same stack with a layer of HfO₂, less this stack's.", "check_against_measurements": "This method missed its check: for six elements, differences between mean shifts were 0.32 V off, where 0.25 was allowed and predicting no change gives 0.44. That supports a large change's direction, and not its size. The other quantities are unchecked. Measured with Al alone, in other stacks: +40 mV for each 10¹⁴/cm² (Suarez-Segovia et al., IEEE Electron Device Letters), and +0.12 V for 0.56 nm of its oxide (Zheng et al., IEEE Transactions on Electron Devices, 2022). Measured with Sc alone, in other stacks: −0.05 V for a whole film of its oxide, with fixed charge taken out (Adachi et al., ECS Transactions 11(4), 157, 2007).", "limits": "There is no silicon channel, gate metal or fixed charge, and the layer was put at the interface by hand. The potentials have no explicit long-range electrostatics. PET-MAD's energies favour large dipoles more than r²SCAN's do, so it probably exaggerates differences between layers. The slab's free faces can set its gap. The melt's height is fixed by an assumed volume for each oxide, which the added thickness mostly repeats.", "note": "This is one small glass. Its step scatters from glass to glass by 0.6 to 1.2 V, depending on the layer, so only the mean of many is a prediction. A state's shares are as the DFT code divides it among the atoms, and another division would give other shares.", "zero_of_the_shifts": "The blank only adds HfO₂ to HfO₂, which should shift nothing, yet its vacuum step lies 0.26 ± 0.05 V from that of the stack with no layer, for an unknown cause. So the zero of these shifts is unsure by about that much, and those from the blank were mostly more negative than the measured ones. This layer's mean shift is negative from the blank and positive from the stack with no layer, so the calculation doesn't show which way it moves a threshold.", "threshold_shift_of_all_cells_V": {"mean": -0.108, "standard_error": 0.071, "cells": 127, "mean_from_the_stack_with_no_layer": 0.156}, "r2SCAN": {"vacuum_step_hafnia_less_silica_eV": -2.466, "slab_gap_eV": 3.331, "highest_filled_state_shares": {"Si": 0.04, "O": 0.95, "Hf": 0.0, "Al": 0.0, "Sc": 0.02}, "lowest_empty_state_shares": {"Si": 0.0, "O": 0.4, "Hf": 0.6, "Al": 0.0, "Sc": 0.0}, "threshold_shift_V": 0.549, "largest_force_left_eV_per_angstrom": 0.106, "dopants": {"Al": {"effective_coordination_number": 4.16, "oxygen_bond_angstrom": 1.778, "share_of_its_oxygens_on_Si": 0.19, "share_of_its_oxygens_on_Hf": 0.69}, "Sc": {"effective_coordination_number": 4.39, "oxygen_bond_angstrom": 2.06, "share_of_its_oxygens_on_Si": 0.55, "share_of_its_oxygens_on_Hf": 0.45}}, "Si_O_Si_bridges": 42, "oxygens_on_one_Si": 12, "O_O_bonds": 0}, "structure_from_the_learned_potentials": {"cell_angstrom": [10.5, 10.5, 28.0], "elements": "Si Si O O Si O Si O O O O O Si O O O Si O O O O Si O O Si O O O O O Si O O O O O O Si O O Si O O O Si O O O O O O Si O Si O O O Si O Si Si O Si Si Si Si Si O Si O Si O O O O Hf O Hf O O Hf O O Hf Hf Hf O Hf Hf O Hf O O O O O O O O Hf Hf O O O Hf Hf O Hf O O O O O Hf O O Hf Hf O O O Hf O O O O O Hf O O O Hf Hf O O O O Hf Hf Hf O O O O Al O O O Sc Al O O Sc O Sc Al Al O O Sc O O O O", "tags": "11101100101010010100111100111001100011101110011100100000011110100000011022212222111112112111122221212221221222112112221111211121112221221121212111111111111111111111", "positions_angstrom": [[10.089, 7.098, 11.246], [10.02, 4.012, 11.163], [9.543, 7.566, 9.788], [8.092, 8.083, 7.543], [0.056, 2.208, 8.686], [9.07, 7.584, 12.357], [3.524, 4.917, 7.568], [3.116, 3.634, 6.624], [3.574, 8.48, 10.253], [4.098, 6.416, 5.077], [4.183, 3.079, 11.22], [0.769, 2.7, 5.648], [0.638, 9.834, 11.376], [2.774, 8.664, 6.047], [2.64, 6.227, 7.21], [7.695, 1.57, 9.494], [5.498, 5.743, 5.709], [0.11, 2.933, 10.126], [1.29, 6.825, 5.121], [4.812, 10.078, 5.641], [3.831, 0.569, 10.708], [4.732, 3.502, 9.775], [0.083, 5.549, 11.096], [1.583, 10.192, 10.097], [6.309, 0.128, 5.835], [5.06, 5.32, 7.215], [2.571, 1.819, 12.881], [4.63, 6.482, 11.864], [3.548, 4.398, 9.089], [6.863, 2.955, 7.278], [2.055, 2.389, 6.604], [5.146, 2.162, 8.937], [0.873, 10.221, 12.937], [10.346, 6.828, 7.462], [1.585, 2.335, 8.162], [8.13, 5.674, 8.556], [0.843, 8.154, 11.489], [6.314, 0.909, 13.873], [5.142, 1.252, 12.852], [6.619, 6.899, 5.653], [8.704, 0.273, 9.746], [9.922, 0.704, 8.715], [7.082, 6.406, 11.045], [3.594, 10.123, 8.076], [2.75, 7.057, 5.816], [8.449, 4.18, 10.814], [6.074, 4.395, 9.786], [7.707, 9.549, 9.902], [6.418, 1.572, 5.076], [9.166, 7.465, 5.221], [7.227, 2.171, 14.181], [3.431, 10.082, 6.469], [10.021, 4.987, 5.71], [7.791, 7.989, 5.936], [2.642, 0.963, 6.106], [6.151, 4.342, 5.102], [6.517, 0.387, 7.42], [4.22, 8.078, 11.728], [3.23, 8.322, 12.981], [3.183, 9.966, 9.708], [3.874, 1.65, 11.93], [9.66, 3.036, 7.631], [7.444, 5.171, 10.0], [9.029, 7.041, 8.382], [10.364, 6.546, 5.851], [6.956, 3.012, 5.645], [6.589, 1.735, 8.305], [8.534, 3.008, 5.248], [9.867, 3.431, 6.056], [10.409, 3.394, 12.639], [6.117, 6.142, 12.424], [7.341, 9.453, 5.382], [6.096, 7.436, 22.918], [8.488, 9.185, 20.911], [3.288, 0.435, 22.866], [5.617, 3.854, 17.373], [5.767, 2.186, 21.107], [9.905, 0.432, 21.396], [6.095, 0.436, 22.918], [3.239, 9.186, 20.909], [0.415, 7.267, 17.382], [7.277, 9.663, 16.934], [1.89, 3.908, 18.922], [3.047, 2.183, 18.741], [0.489, 3.836, 17.284], [7.24, 9.185, 22.496], [1.965, 7.606, 18.621], [8.186, 2.252, 18.807], [4.654, 7.436, 21.392], [1.546, 5.614, 17.175], [3.262, 9.165, 18.857], [0.082, 0.409, 15.437], [7.086, 0.396, 19.078], [5.767, 5.685, 21.106], [3.238, 2.186, 20.909], [0.846, 0.432, 22.922], [3.238, 5.689, 20.909], [4.363, 2.2, 17.207], [8.536, 3.936, 22.87], [8.364, 5.748, 18.854], [1.991, 5.682, 22.496], [6.095, 3.936, 22.92], [0.516, 9.184, 21.108], [4.674, 9.038, 17.421], [7.241, 5.685, 22.497], [1.991, 2.183, 22.496], [9.328, 5.88, 17.017], [7.24, 2.184, 22.497], [0.846, 3.933, 22.924], [3.286, 3.935, 22.865], [7.081, 4.186, 18.746], [4.417, 7.376, 19.311], [8.488, 2.186, 20.912], [6.68, 8.882, 15.06], [0.86, 8.166, 15.593], [3.288, 7.436, 22.868], [9.904, 7.433, 21.397], [4.655, 3.936, 21.392], [4.401, 0.483, 19.219], [9.639, 4.05, 19.186], [6.849, 2.161, 17.295], [3.032, 5.628, 18.759], [0.516, 5.683, 21.11], [9.551, 2.288, 17.356], [7.272, 10.132, 13.447], [9.684, 7.407, 19.205], [0.515, 2.184, 21.112], [5.728, 0.474, 17.47], [4.372, 3.868, 19.225], [1.922, 0.131, 18.56], [0.848, 7.433, 22.921], [1.992, 9.182, 22.496], [9.904, 3.933, 21.397], [9.879, 9.213, 17.34], [8.537, 7.436, 22.871], [8.537, 0.434, 22.869], [9.609, 0.481, 19.215], [8.255, 9.233, 18.716], [4.655, 0.437, 21.394], [0.278, 0.676, 17.481], [5.766, 9.186, 21.106], [8.608, 8.275, 15.089], [8.488, 5.687, 20.912], [4.574, 5.718, 17.448], [9.974, 9.268, 15.488], [5.59, 8.886, 11.833], [6.68, 7.167, 13.609], [6.604, 4.546, 15.758], [7.511, 8.788, 11.732], [7.165, 3.871, 14.182], [1.628, 2.174, 17.228], [0.54, 3.498, 15.248], [0.875, 1.67, 13.753], [7.097, 7.409, 18.657], [1.471, 7.838, 13.579], [5.468, 7.35, 17.745], [10.451, 4.602, 14.008], [0.838, 6.051, 13.747], [6.244, 4.637, 12.932], [7.879, 6.258, 15.323], [9.647, 10.489, 11.113], [6.277, 7.259, 16.157], [8.699, 4.802, 14.243], [5.666, 0.228, 15.27]]}, "structure_after_r2SCAN": {"cell_angstrom": [10.5, 10.5, 28.0], "elements": "Si Si O O Si O Si O O O O O Si O O O Si O O O O Si O O Si O O O O O Si O O O O O O Si O O Si O O O Si O O O O O O Si O Si O O O Si O Si Si O Si Si Si Si Si O Si O Si O O O O Hf O Hf O O Hf O O Hf Hf Hf O Hf Hf O Hf O O O O O O O O Hf Hf O O O Hf Hf O Hf O O O O O Hf O O Hf Hf O O O Hf O O O O O Hf O O O Hf Hf O O O O Hf Hf Hf O O O O Al O O O Sc Al O O Sc O Sc Al Al O O Sc O O O O", "tags": "11101100101010010100111100111001100011101110011100100000011110100000011022212222111112112111122221212221221222112112221111211121112221221121212111111111111111111111", "positions_angstrom": [[10.245, 7.038, 11.183], [10.113, 3.999, 11.059], [9.54, 7.557, 9.803], [8.092, 8.083, 7.543], [0.053, 2.154, 8.628], [9.245, 7.446, 12.342], [3.524, 4.917, 7.568], [3.116, 3.634, 6.624], [3.652, 8.517, 10.206], [4.098, 6.416, 5.077], [4.2, 3.124, 11.2], [0.769, 2.7, 5.648], [0.667, 9.829, 11.27], [2.774, 8.664, 6.047], [2.64, 6.227, 7.21], [7.726, 1.565, 9.47], [5.498, 5.743, 5.709], [0.064, 2.804, 10.098], [1.29, 6.825, 5.121], [4.812, 10.078, 5.641], [3.92, 0.576, 10.671], [4.76, 3.54, 9.76], [0.244, 5.505, 10.906], [1.638, 10.26, 10.049], [6.309, 0.128, 5.835], [5.06, 5.32, 7.215], [2.84, 1.729, 12.921], [4.719, 6.609, 11.881], [3.565, 4.424, 9.095], [6.863, 2.955, 7.278], [2.055, 2.389, 6.604], [5.159, 2.185, 8.942], [0.892, 10.217, 12.836], [10.346, 6.828, 7.462], [1.585, 2.335, 8.162], [8.13, 5.674, 8.556], [0.954, 8.164, 11.343], [6.661, 1.058, 13.602], [5.455, 1.354, 12.618], [6.619, 6.899, 5.653], [8.714, 0.244, 9.627], [9.929, 0.647, 8.593], [7.144, 6.483, 10.962], [3.594, 10.123, 8.076], [2.75, 7.057, 5.816], [8.526, 4.232, 10.831], [6.116, 4.404, 9.815], [7.734, 9.515, 9.725], [6.418, 1.572, 5.076], [9.166, 7.465, 5.221], [7.6, 2.318, 13.857], [3.431, 10.082, 6.469], [10.021, 4.987, 5.71], [7.791, 7.989, 5.936], [2.642, 0.963, 6.106], [6.151, 4.342, 5.102], [6.517, 0.387, 7.42], [4.404, 8.216, 11.642], [3.466, 8.613, 12.894], [3.234, 9.997, 9.681], [4.062, 1.656, 11.867], [9.66, 3.036, 7.631], [7.486, 5.182, 9.996], [9.029, 7.041, 8.382], [10.364, 6.546, 5.851], [6.956, 3.012, 5.645], [6.589, 1.735, 8.305], [8.534, 3.008, 5.248], [9.867, 3.431, 6.056], [10.661, 3.428, 12.503], [6.224, 6.263, 12.363], [7.341, 9.453, 5.382], [6.534, 7.73, 22.618], [8.927, 9.479, 20.611], [3.727, 0.729, 22.566], [6.028, 4.138, 17.082], [6.206, 2.48, 20.807], [10.344, 0.726, 21.096], [6.534, 0.73, 22.618], [3.677, 9.481, 20.609], [0.817, 7.537, 17.117], [7.69, 9.942, 16.688], [2.33, 4.196, 18.657], [3.476, 2.467, 18.445], [0.896, 4.115, 17.041], [7.678, 9.479, 22.196], [2.408, 7.897, 18.313], [8.595, 2.556, 18.52], [5.092, 7.73, 21.092], [1.958, 5.89, 16.912], [3.711, 9.439, 18.546], [0.41, 0.679, 15.234], [7.518, 0.702, 18.808], [6.206, 5.979, 20.806], [3.676, 2.481, 20.609], [1.285, 0.726, 22.622], [3.676, 5.983, 20.609], [4.772, 2.493, 16.907], [8.975, 4.231, 22.57], [8.775, 6.048, 18.546], [2.43, 5.977, 22.196], [6.534, 4.231, 22.62], [0.955, 9.478, 20.808], [5.135, 9.274, 17.105], [7.679, 5.979, 22.197], [2.43, 2.477, 22.196], [9.739, 6.158, 16.718], [7.679, 2.479, 22.197], [1.284, 4.228, 22.624], [3.725, 4.23, 22.565], [7.506, 4.479, 18.45], [4.854, 7.666, 19.031], [8.926, 2.481, 20.612], [7.013, 9.093, 14.898], [1.2, 8.409, 15.329], [3.726, 7.73, 22.568], [10.342, 7.727, 21.097], [5.093, 4.231, 21.092], [4.839, 0.758, 18.917], [10.066, 4.357, 18.898], [7.264, 2.444, 17.01], [3.448, 5.921, 18.459], [0.954, 5.978, 20.81], [9.962, 2.552, 17.101], [7.546, 10.23, 13.2], [10.13, 7.671, 18.921], [0.954, 2.478, 20.812], [6.154, 0.774, 17.192], [4.807, 4.15, 18.939], [2.367, 0.388, 18.267], [1.286, 7.727, 22.621], [2.431, 9.476, 22.196], [10.342, 4.227, 21.097], [10.276, 9.48, 17.072], [8.976, 7.73, 22.571], [8.976, 0.728, 22.569], [10.045, 0.757, 18.952], [8.672, 9.526, 18.446], [5.094, 0.731, 21.094], [0.693, 0.941, 17.243], [6.205, 9.48, 20.806], [8.963, 8.559, 14.811], [8.926, 5.982, 20.612], [5.0, 6.009, 17.175], [10.337, 9.53, 15.201], [5.807, 8.959, 11.642], [6.864, 7.328, 13.474], [7.029, 4.778, 15.499], [7.723, 8.735, 11.546], [7.503, 4.021, 13.948], [2.028, 2.446, 16.993], [0.898, 3.706, 15.046], [1.081, 1.774, 13.59], [7.521, 7.722, 18.481], [1.727, 7.981, 13.376], [5.927, 7.607, 17.511], [10.786, 4.72, 13.771], [1.131, 6.174, 13.493], [6.401, 4.763, 12.848], [8.332, 6.512, 14.921], [9.651, 10.389, 10.993], [6.854, 7.438, 16.017], [9.038, 4.926, 13.943], [6.034, 0.47, 15.044]]}, "run_times": ["melt and quench of 2 cells with the learned potential PET-MAD, 64 runs (164 atoms): 2,060 to 5,225 s each on 4 vCPUs (AMD EPYC, Intel Xeon).", "r²SCAN relaxation, 128 runs (164 atoms): 98 to 963 s each on 16 vCPUs (AMD EPYC, Intel Xeon).", "HSE06 single point, 4 runs (164 atoms): 377 to 1,376 s each on 16 vCPUs (AMD EPYC, Intel Xeon)."]}